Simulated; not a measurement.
{"formula": "K4Ge(P2S6)2", "space_group": "C2/c", "property": "an insulator's quasiparticle gap, with spin–orbit coupling", "method": {"name": "G₀W₀ with spin–orbit coupling, starting from the crystal as relaxed in r²SCAN+rVV10", "program": "dft", "run_in": "G₀W₀ with spin–orbit coupling", "as_run": ["G₀W₀ from r²SCAN, by the DFT code, on the structure that r²SCAN+rVV10 relaxed in the DFT code, with the screening's full dependence on frequency and without phonons. Each band edge is then moved as spin–orbit coupling moves it in r²SCAN."], "by_quantity": ["band gap, least direct gap: G₀W₀ from r²SCAN, plus r²SCAN's shift by spin–orbit coupling"], "in_general": "One step of many-body perturbation theory corrects the band edges, usually r²SCAN's. With elements beyond Ni, each then moves as spin–orbit coupling moves it in r²SCAN. Excitons and phonons are left out. On 23 heavy-atom crystals it missed measured gaps by 0.2 eV on average and 0.9 at worst, mostly too wide. Beyond those, CsF's was 0.8 too narrow. Copper's filled d levels make gaps about 1 eV too narrow, probably partly because our basis is incomplete. The DFT code calculates the quasiparticle levels, and r²SCAN's with and without the coupling. Our own scripts extrapolate the first in plane waves and k-points, interpolate them onto the crystal's denser bands, and add the coupling's effect.", "caveats": ["No parameter was fitted to measurement, but r²SCAN is G₀W₀'s usual start here because it came nearest to measured gaps in tests, which may have included this crystal."]}, "notes": ["G₀W₀ from r²SCAN, by the DFT code, on the structure that r²SCAN+rVV10 relaxed in the DFT code, with the screening's full dependence on frequency and without phonons. Each band edge is then moved as spin–orbit coupling moves it in r²SCAN."], "caution": "Some of these results are doubtful; see the notes after them.", "structure": {"cell": {"a": 11.992, "b": 7.764, "c": 23.176, "beta": 99.81}, "sites": [["K", "8f", 0.0972, 0.0883, 0.1857], ["K", "8f", 0.1845, 0.4766, 0.545], ["Ge", "4e", 0, 0.541, 0.25], ["P", "8f", 0.0963, 0.2844, 0.8748], ["P", "8f", 0.1494, 0.437, 0.3839], ["S", "8f", 0.0409, 0.2999, 0.4199], ["S", "8f", 0.0678, 0.323, 0.6789], ["S", "8f", 0.0789, 0.2067, 0.9532], ["S", "8f", 0.1444, 0.3748, 0.2918], ["S", "8f", 0.1915, 0.1484, 0.8289], ["S", "8f", 0.1906, 0.0686, 0.5777]], "relaxed_in": "r²SCAN+rVV10", "starting_structure": "a measured one from the Crystallography Open Database"}, "values": {"band_gap_by_G₀W₀_plus_r²SCAN's_shift_by_spin–orbit_coupling_in_eV": 3.95, "least_direct_gap_by_G₀W₀_plus_r²SCAN's_shift_by_spin–orbit_coupling_in_eV": 4.0, "excess_of_the_least_direct_gap_over_the_band_gap_by_G₀W₀_plus_r²SCAN's_shift_by_spin–orbit_coupling_in_eV": 0.05}, "notes_on_the_results": {"notes": ["Band gap in G₀W₀, with spin–orbit coupling: 3.95 eV, indirect, from the zone-boundary point k = (0.5, 0.5, −0.5) to Γ. The least direct gap is 4.00 eV, at Γ. Other k-points, in another valley or along a flat band, lie so near an edge in energy that whether the gap is direct is too close to tell. Taken at face value, the valence band is 0.01 eV lower at a point near k = (0.42, 0, −0.58) than at the zone-boundary point k = (0.5, 0.5, −0.5). Here k is in the reciprocal axes of the conventional cell. Without the coupling the band gap is 3.95 eV. The steps and the error that follow are of that gap.", "In r²SCAN without rVV10, G₀W₀'s two edge states lie 2.50 eV apart. With bare exact exchange in place of r²SCAN's exchange and correlation they would lie 9.4 eV apart, so screening takes back 5.5 eV. The quasiparticles' weights Z are 0.77 at the top and 0.79 at the bottom.", "Convergence: 9 k-points, with the screening and the empty bands cut off at 100 eV, give an unconverged 3.98 eV. Extrapolating the mesh, from 3 and 9 points, changes that by −0.01 eV. Extrapolating the basis, by runs with harder PAW files and cutoffs of up to 260 eV on a coarser mesh, and by a remainder that is fitted to higher cutoffs in small cells, changes it by −0.03 eV. An edge lies between the mesh's points, where the correction is interpolated. The numerical error is about ±0.05 eV, mostly from the basis."], "on_the_method": {"caveats": ["An edge lies between the mesh's points, where the correction is interpolated. The numerical error is about ±0.05 eV, mostly from the basis."], "uncertainty_of_the_calculation": {"band gap": "0.05 eV"}}}, "run_times": {"this_calculation": ["G₀W₀@r²SCAN quasiparticle energies with their ground state, 3 runs (42 atoms): from 50 s (2 k-points, 2,556 bands, 100 eV screening cutoff) to 2.9 min (2 k-points, 2,740 bands, 105 eV screening cutoff) on 16 vCPUs, summing to 4.6 min.", "G₀W₀@r²SCAN quasiparticle energies with their ground state, 3 runs (42 atoms): from 78 s (9 k-points, 2,556 bands, 100 eV screening cutoff) to 19 min (2 k-points, 10,263 bands, 260 eV screening cutoff) on 60 vCPUs (AMD EPYC), summing to 26 min.", "r²SCAN+rVV10 single point with band energies, 2 runs (42 atoms, 12 k-points): 11 s (bands at 3 k-points) and 11 s (bands at 4 k-points) on 16 vCPUs (AMD EPYC).", "r²SCAN single point, 2 runs (42 atoms): 11 s (12 k-points) and 46 s (48 k-points) on 16 vCPUs.", "r²SCAN single point with band energies, 4 runs (42 atoms, 12 k-points): from 7 s (bands at 2 k-points) to 69 s (bands at 39 k-points) on 16 vCPUs, summing to 2.2 min.", "r²SCAN+SOC single point with band energies (42 atoms, 12 k-points, with a search for the band edges over many further k-points): 49 s on 16 vCPUs (AMD EPYC).", "Together these used 28 vCPU-hours."]}}